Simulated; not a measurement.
{"formula": "BaAg2Pa2O7", "space_group": "Immm", "property": "band gap", "method": {"name": "HSE06, without phonons or spin–orbit coupling, but for the values that name the coupling", "program": "dft", "known_error": "In our three tests on gaps that end in an empty f level, HSE06 without spin–orbit coupling lay 0 to 1.1 eV above the measured optical gap."}, "notes": ["HSE06's band edges were sought on its k-mesh, at points where the ground state's bands lie at or near their edges, and where its own levels pointed to a narrower gap. So a place that symmetry doesn't fix is usually taken from those bands, and is only rough.", "The change that spin–orbit coupling makes to the gap is from HSE06 made self-consistent with it.", "Coordinates of k are in the reciprocal axes of the conventional cell.", "The remaining notes are on the crystal's structure and ground state.", "Few compounds of Pa have been made, so a missing competing phase is likelier than usual."], "values": {"band_gap_eV": 2.86, "gap_type": "indirect, but nearly direct", "valence_top_at": "near k = (0, 0.11, 0)", "conduction_bottom_at": "Γ", "least_direct_gap_eV": 2.88, "least_direct_gap_at": "Γ", "band_gap_with_spin_orbit_eV": 2.7, "gap_type_with_spin_orbit": "direct, or nearly so", "least_direct_gap_with_spin_orbit_eV": 2.7}, "structure": {"cell": {"a": 4.347, "b": 4.357, "c": 21.162}, "sites": [["Ag", "4i", 0, 0, 0.2378], ["Ba", "2b", 0, 0.5, 0.5], ["Pa", "4j", 0.5, 0, 0.3945], ["O", "2d", 0.5, 0, 0.5], ["O", "4i", 0, 0, 0.0898], ["O", "4i", 0, 0, 0.409], ["O", "4j", 0.5, 0, 0.2949]], "relaxed_in": "r²SCAN", "starting_structure": "a calculated one from the Alexandria database"}, "ground_state": {"method": "r²SCAN", "program": "dft", "energy_above_hull_meV_per_atom": 68, "band_gap_eV": 1.74, "band_gap_with_spin_orbit_eV": 1.6, "magnetic_order": "none"}, "notes_on_the_results": {"notes": ["At their nearest, the two edges' k-points lie 0.16 Å⁻¹ apart."]}, "run_times": {"this_property": ["HSE06 single point with band energies, 2 runs (12 atoms): 42 s (25 k-points, bands at 1 k-point) and 1.8 min (64 k-points, bands at 4 k-points) on 16 vCPUs (Intel Xeon).", "HSE06+SOC single point with band energies (12 atoms, 25 k-points, bands at 1 k-point): 4.2 min on 16 vCPUs (Intel Xeon).", "Together these used 1.8 vCPU-hours."]}}